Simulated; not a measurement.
{"formula": "CsTl2AgTe2", "space_group": "Pmc2_1", "property": "electric field gradients and quadrupole couplings", "method": {"name": "r²SCAN+rVV10", "program": "dft", "known_error": "In our tests on 74 crystals, 83 quadrupole couplings of various elements lay typically 10% from the measured ones, and within 25% four times in five, though small ones can be far off."}, "notes": ["The gradients are for atoms at rest. Vzz is the tensor's principal value of largest size. A coupling is the size of eQVzz/h, for the isotope's tabulated quadrupole moment Q (Stone, IAEA, INDC(NDS)-0833, 2021). A site's number counts its element's sites in the structure's order.", "Spin–orbit coupling is left out, which can move the gradients at and beside Tl and Te. In our tests it moved some heavy elements' by next to nothing, and Bi's in Bi₂Se₃ by over half.", "We haven't compared a gradient at Tl1 and Tl2 with measurement, so the known error doesn't cover it.", "The remaining notes are on the crystal's structure and ground state.", "r²SCAN+rVV10 puts Cu's and Ag's filled d levels too high, so such a compound's gap is typically 0.6 to 1.1 eV too narrow, and can close.", "With spin–orbit coupling a gap in r²SCAN+rVV10 is usually too narrow, so it needn't be nearer the real one than the gap without."], "caution": "Some of these results are doubtful; see the notes after them.", "values": {"sites": {"Cs": {"Vzz_1e21_V_per_m2": -8.39, "asymmetry": 0.59, "Vzz_axis": "at 38° to its shortest bond (to Te)", "isotope": "133Cs", "quadrupole_coupling_size_MHz": 0.696, "highest_NQR_line_MHz": 0.144}, "Tl1": {"Vzz_1e21_V_per_m2": 8.83, "asymmetry": 0.26}, "Tl2": {"Vzz_1e21_V_per_m2": -9.15, "asymmetry": 0.16}, "Ag": {"Vzz_1e21_V_per_m2": 13.6, "asymmetry": 0.03}, "Te1": {"Vzz_1e21_V_per_m2": -25.0, "asymmetry": 0.74}, "Te2": {"Vzz_1e21_V_per_m2": 12.2, "asymmetry": 0.98}}}, "structure": {"cell": {"a": 4.835, "b": 11.326, "c": 7.91}, "sites": [["Cs", "2a", 0, 0.0055, 0], ["Tl", "2a", 0, 0.3768, 0.3356], ["Tl", "2b", 0.5, 0.4112, 0.9834], ["Ag", "2b", 0.5, 0.2814, 0.58], ["Te", "2a", 0, 0.2907, 0.7541], ["Te", "2b", 0.5, 0.1929, 0.2493]], "relaxed_in": "r²SCAN+rVV10", "starting_structure": "a calculated one from the Alexandria database"}, "ground_state": {"method": "r²SCAN+rVV10", "program": "dft", "energy_above_hull_meV_per_atom": 44, "magnetic_order": "none"}, "notes_on_the_results": {"notes": ["Where the asymmetry is near 1, Vzz's sign and axis say little."]}, "run_times": {"this_property": ["r²SCAN+rVV10 single point with electric field gradients (12 atoms, 96 k-points): 52 s on 4 vCPUs (Intel Xeon)."]}}